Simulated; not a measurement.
{"formula": "Pr3Co11B4", "space_group": "P6/mmm", "property": "Bader charges", "method": {"name": "r²SCAN, with Bader's analysis of the density", "program": "our DFT code", "known_error": "In our tests on ten compounds of lanthanides with 4f in the core, our DFT code's charge on the lanthanide was 0.03 to 0.08 e higher than VASP's, and no other element's differed by more."}, "notes": ["Sites are numbered by element in the order of the structure's list, and are given only where an element's atoms differ by 0.05 e or more.", "A Bader charge is not an oxidation state: in a salt it's usually smaller, and in an alloy it also counts how the atoms share the space.", "Our own script averages the atoms' charges, and gives any maximum of the density on a bond between two like atoms of a non-metal or metalloid to those atoms.", "Electrons between the atoms, as in an electride, count as an atom's unless the density has a maximum there.", "The remaining notes are on the crystal's structure and ground state.", "Pr is calculated as trivalent, with its 4f electrons held in the core, so their moment and levels are left out. Its PAW file is pslibrary's, regenerated with an added f projector that was set by agreement with VASP.", "r²SCAN puts the magnetic metals Cr, Fe and Co too low in energy beside many of their compounds, so one that has been made can seem unstable, most of all where that element is among its competing phases.", "r²SCAN can give a metal moments that are too large, or that the real one lacks, and can choose the wrong order."], "values": {"mean_charges_e": {"Pr": 1.4, "Co": -0.19, "B": -0.52}, "charges_of_unlike_sites_e": {"Co1": -0.2, "Co2": -0.14, "Co3": -0.21}, "mean_basin_volumes_Å3": {"Pr": 17.5, "Co": 12.3, "B": 8.6}}, "structure": {"cell": {"a": 5.16, "c": 9.647}, "sites": [["Pr", "1a", 0, 0, 0], ["Pr", "2e", 0, 0, 0.3432], ["Co", "2c", "1/3", "2/3", 0], ["Co", "3g", 0.5, 0, 0.5], ["Co", "6i", 0.5, 0, 0.202], ["B", "4h", "1/3", "2/3", 0.3516]], "relaxed_in": "r²SCAN", "starting_structure": "a measured one from the Crystallography Open Database"}, "ground_state": {"method": "r²SCAN", "program": "our DFT code", "energy_above_hull_meV_per_atom": 90, "magnetic_order_without_4f_moments": "ferromagnetic"}, "run_times": {"this_property": ["Our DFT code, r²SCAN single point with Bader charges (18 atoms, 600 k-points, spin-polarised): 84 s on 16 vCPUs (AMD EPYC)."]}}